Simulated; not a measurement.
{"formula": "TmFeO3", "space_group": "Pnma", "property": "the electronic and static permittivities, Born charges and optical vibrations at Γ", "method": {"name": "the dielectric response, starting from the crystal as relaxed in BLYP", "program": "our DFT code", "run_in": "BLYP", "as_run": ["Our DFT code calculated the response to a field and the vibrations at Γ by perturbation theory in BLYP, for the relaxed crystal, in its magnetic order."], "by_quantity": ["birefringence: BLYP, of the electrons alone, at long wavelengths; in size", "refractive index: BLYP, of the electrons alone, at long wavelengths"], "in_general": "Perturbation theory gives the electronic permittivity and, except in most magnets, the Born charges. Where it can't take the ground state's functional, another stands in. Harmonic vibrations give the ions' part. Against measurements, r²SCAN's electronic permittivity was typically 5% off (HSE06's 2%), at worst 31% high or 66% low, and the top frequency 3%. Across 120 crystals, r²SCAN's static permittivity was typically 4% off below 20, and 21% above. Our DFT code gives the electrons' response and force constants. A repeat uses VASP. Our own scripts take slopes where runs give only forces or Berry phases, impose symmetry and sum rules, find the modes, and apply Gonze and Lee's formulas.", "caveats": ["In our tests r²SCAN's ε∞ was 7% above measurement in GaAs, but 29% in Cu₂O, whose band edge has d states.", "Our PAW files hold the 4f electrons of Tm in the core, as those of a trivalent ion, so its 4f moments and levels are left out unless a method treats that shell by name."]}, "notes": ["Our DFT code calculated the response to a field and the vibrations at Γ by perturbation theory in BLYP, for the relaxed crystal, in its magnetic order."], "caution": "Some of these results are doubtful; see the notes after them.", "values": {"electronic_permittivity": 12.38, "static_permittivity": 66.7, "refractive_index": 3.519, "birefringence": 0.235, "lowest_optical_vibration_at_Γ_in_cm⁻¹": 52, "highest_vibration_at_Γ_without_the_longitudinal_shift_in_cm⁻¹": 537, "highest_vibration_at_Γ_with_the_longitudinal_shift_in_cm⁻¹": 544}, "structure": {"cell": {"a": 5.652, "b": 7.724, "c": 5.276}, "sites": [["Tm", "4c", 0.0738, 0.25, 0.4772], ["Fe", "4a", 0, 0, 0], ["O", "4c", 0.4517, 0.25, 0.6253], ["O", "8d", 0.192, 0.5639, 0.6931]], "relaxed_in": "BLYP", "starting_structure": "a measured one from the Crystallography Open Database"}, "notes_on_the_results": {"notes": ["Electronic permittivity ε∞, with the ions held: 13.47 along a, 11.88 along b and 11.80 along c, with a mean of 12.38. Well below the gap and above the vibrations, the mean gives a refractive index of 3.519, and the birefringence is 0.235. In BLYP, whose gaps are usually too narrow, the least direct gap is only 0.52 eV, so the index and the figures that follow from it may be too large. In our tests r²SCAN's ε∞ was 7% above measurement in GaAs, but 29% in Cu₂O, whose band edge has d states.", "Born charges in e, as means over directions: Tm +3.81 (principal values +3.52, +3.66 and +4.26), Fe +5.14, O1 −2.97 (principal values −3.80, −2.98 and −2.13), O2 −2.99 (principal values −4.10, −2.58 and −2.30).", "Static permittivity, with the ions free and the cell held: 61.0 along a, 88.1 along b and 51.1 along c, with a mean of 66.7. Of the 54.3 that the ions add to the mean, 17.4 comes from the vibration at 106 cm⁻¹ (kinetic energy 80% O and 19% Tm), 6.94 from that at 185 cm⁻¹ (62% Fe and 32% O) and 6.74 from that at 194 cm⁻¹ (67% O, 17% Fe and 16% Tm). The lowest vibration that adds 0.1 or more is at 88 cm⁻¹ (74% Tm and 24% Fe), and adds 0.95. The polar vibrations' mean frequency, weighted by what each adds and taken over inverse squares, is 144 cm⁻¹.", "Optical vibrations at Γ, without the longitudinal shift, run from 52 to 537 cm⁻¹, and number 57. The lowest one's kinetic energy is 74% Tm and 16% O, and the highest one's 100% O. With the field that a long polar wave brings, the highest frequency in any direction is 544 cm⁻¹, and that vibration's kinetic energy is 91% O."], "on_the_method": {"caveats": ["In BLYP, whose gaps are usually too narrow, the least direct gap is only 0.52 eV, so the index and the figures that follow from it may be too large."]}}, "run_times": {"this_calculation": ["Our DFT code, BLYP DFPT Γ-point phonons, permittivity and Born charges with their ground state (20 atoms, 180 k-points, 960-point k-mesh for the field's response in a reduced basis, spin-polarised): 1.7 h on 16 vCPUs (Intel Xeon)."]}}